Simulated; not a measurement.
{"formula": "ZnV2O6", "space_group": "Pbcn", "property": "electronic permittivity and Born charges", "method": {"name": "HSE06 perturbation theory, with the ions held, on the structure from r²SCAN", "program": "dft", "known_error": "In our tests of HSE06 on 19 crystals without moments, the electronic permittivity was typically 2% from the measured one, and at worst 35% too low."}, "notes": ["The indices and the reflectance, at normal incidence, hold well below the gap and above the vibrations, and the polarisability is by Clausius and Mossotti's relation. A single permittivity is a mean over directions, and the single index and the reflectance follow from the mean electronic permittivity. The principal indices are listed lowest first, and the birefringence is their spread.", "Tensors have x along a and y in the plane of a and b, and a Born tensor is that of the atom at its site's listed position, with a row for each direction of the field. An element's sites are numbered in the structure's order.", "The structure's stability wasn't tested in HSE06.", "The remaining notes are on the crystal's structure and ground state.", "In our tests on thirteen oxides of pentavalent V, the gap in r²SCAN was from 13% narrower than the measured one to 30% wider, and more often wider."], "caution": "The crystal's structure or ground state is in some doubt; see the notes after the results.", "values": {"electronic_permittivity": 5.75, "refractive_index": 2.4, "principal_refractive_indices": [2.304, 2.383, 2.502], "birefringence": 0.198, "reflectance_below_the_gap": 0.169, "electronic_polarisability_Å3_per_formula_unit": 13.2, "electronic_permittivity_tensor": [[5.68, 0, 0], [0, 5.31, 0], [0, 0, 6.26]], "born_charges_e": [{"site": "Zn", "mean": 3.07, "tensor": [[4.0, 0, 0.12], [0, 2.48, 0], [-0.11, 0, 2.73]]}, {"site": "V", "mean": 5.68, "tensor": [[5.05, -0.03, 0.34], [-1.35, 5.27, 1.0], [0.26, -0.34, 6.71]]}, {"site": "O1", "mean": -2.18, "tensor": [[-2.61, -1.42, -1.04], [-1.2, -2.08, -0.78], [-1.04, -0.63, -1.86]]}, {"site": "O2", "mean": -2.52, "tensor": [[-1.88, -0.17, 0.76], [0.08, -2.22, -1.17], [1.03, -1.09, -3.47]]}, {"site": "O3", "mean": -2.5, "tensor": [[-2.56, 1.32, 1.3], [1.61, -2.21, -0.62], [1.46, -0.42, -2.75]]}]}, "structure": {"cell": {"a": 13.515, "b": 5.589, "c": 4.778}, "sites": [["Zn", "4c", 0, 0.188, 0.25], ["V", "8d", 0.1627, 0.3158, 0.7464], ["O", "8d", 0.0837, 0.1247, 0.5988], ["O", "8d", 0.0984, 0.3997, 0.0516], ["O", "8d", 0.2467, 0.3644, 0.4046]], "relaxed_in": "r²SCAN", "starting_structure": "a calculated one from the Materials Cloud three-dimensional crystals database, as copied in the data set Massive Atomic Diversity"}, "ground_state": {"method": "r²SCAN", "program": "dft", "energy_above_hull_meV_per_atom": 10, "magnetic_order": "none"}, "notes_on_the_results": {"notes": ["The remaining notes are on the crystal's structure and ground state.", "Another structure of this formula, one from the Materials Project in space group C2/m, lies 6 meV per atom below the crystal."]}, "run_times": {"this_property": ["HSE06 single point (36 atoms, 12 k-points): 36 s on 16 vCPUs (AMD EPYC).", "HSE06 DFPT permittivity and Born charges with their ground state (36 atoms, 12 k-points): 14 min on 16 vCPUs (AMD EPYC).", "Together these used 4.0 vCPU-hours."]}}